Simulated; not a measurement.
{"title": "Dissociative adsorption, on bare α-Al₂O₃(0001): H₂ dissociates at a bond to H", "sort": "dissociative adsorption", "process": "Steps of this sort occur in chemical vapour and atomic layer deposition. These molecules and this surface are one of many combinations that were calculated for comparison, and need not be a working process.", "equation": "H₂ → H* + H*", "notation": "A star marks what is bound to the surface.", "surface": "bare α-Al₂O₃(0001)", "molecules": ["H₂, hydrogen"], "series": [{"series": "on several surfaces: H₂ dissociates at a bond to H", "what_changes": "the surface", "here": "bare α-Al₂O₃(0001)"}, {"series": "on bare α-Al₂O₃(0001): HY dissociates at a bond to H", "what_changes": "the molecule HY", "here": "H₂"}], "method": {"slab": "The slab was cut from the bulk crystal, with 4 Al–O₃–Al layers, of which the lowest is held. Its back is bare and relaxed. The cell has r²SCAN+rVV10's own lattice constants. For this record DFT relaxed all but the 35 held atoms of the slab's 140 (Al₅₆O₈₄), in a periodic cell of 12.58 by 12.58 Å at 120° (1.37 nm²) that is 22.5 Å high.", "dft": "Plane-wave PAW DFT in our DFT code, with a cutoff of 540 eV (around which the plane waves fade out), the Γ point alone, Gaussian smearing of 0.01 eV and a dipole correction. Each gas is one molecule in a box, at the same cutoff. Structures were converged on r²SCAN+rVV10's own forces, to 0.03 eV/Å unless a doubt says otherwise, by our optimiser, in which a learned potential only chooses the next point. Each energy is then a single point with a search for lower electronic states, magnetic ones included. The values in HSE06-D3(BJ), rev-vdW-DF2, RPBE and ωB97M-V are such single points on r²SCAN+rVV10's structures, and not those methods' own minima or saddles. RPBE has no dispersion term, so can put a state that dispersion binds, as it does a large adsorbed molecule, far too high.", "search": "Paths were searched with the potential PET-MAD (PET-MAD-S 1.6, learned from r²SCAN without spin), with D3(BJ) added. From 3 choices of reacting atoms it relaxed 190 poses with the bonds half made, tried to climb from 3 of them to saddles, and drove the bonds from 20 other starts, and found 20 paths, repeats included. The choices were of these sorts: with the molecule's H brought to an O atom bonded to three Al, and its H to an Al atom bonded to three O, across the bond between those; with the molecule's H brought to an O atom bonded to three Al, and its H to an Al atom bonded to three O. A second learned potential made 121 further searches for saddles and relaxed 200 poses of the adsorbed gas. 2 of the lowest paths were then tried in DFT. The record gives one that runs downhill from the gas if there is one, and otherwise the lowest, preferring those without side reactions. Each saddle has a negative curvature in DFT, and was followed down on both sides. A lower path, or another reaction altogether, may exist. Any barrier between the gas and the path's start wasn't searched for in DFT.", "zero_point_terms": "They are harmonic, from the vibrations of 8 atoms at and around the reacting bonds, with all the others held. Each is for r²SCAN+rVV10's own states, and needn't suit a method whose value is between others.", "warnings": "The optimiser's points go through the program's interface for dynamics, which can warn of a trajectory's energy whenever the search jumps to an unrelated structure. A real change of electronic state at a given structure shows against its single point, and is then listed as a doubt."}, "known_errors": ["This sort of step missed our check against measurements. Against 2 measured activation energies of water's and methanol's sticking on Si(001), with zero-point terms added, r²SCAN+rVV10 was off by 0.45 eV on average (123% of their mean size), and too low in each. On the same structures the error was 0.27 eV (74%) in HSE06-D3(BJ), 0.33 eV (92%) in rev-vdW-DF2, 0.15 eV (40%) in RPBE. An apparent activation energy of sticking is only a rough measure of the saddle's energy from the gas. No precursor was checked.", "In 97 random steps of this kind, searched with one potential, a second search with twice the tries found a path more than 0.1 eV lower, or one with no barrier, in 16, where barriers averaged 0.9 eV. Three slower ones hadn't ended, and neither search can find a mechanism that wasn't among its routes.", "On our structures, mostly of non-metals, VASP's single points repeated 133 of r²SCAN+rVV10's barriers to 0.008 eV on average (1% of their mean size), and 159 reaction energies to 0.012 eV (1%). A finer k-mesh moved such values by under 0.01 eV on average (under 1%), and by 0.17 eV at most.", "Energies are electronic ones, extrapolated to no smearing, with no zero-point, thermal or entropy terms and no spin–orbit coupling. They hold for this slab and coverage, and the slab's size wasn't varied for this case."], "reacting_bonds": {"site_and_mechanism": "with the molecule's H brought to an O atom bonded to three Al, and its H to an Al atom bonded to three O, across the bond between those", "bonds_to_form": ["H142–O125", "H141–Al138"], "bonds_to_break": ["H142–H141"], "bonds_free_to_break_or_stay": ["O125–Al138"]}, "outcome": "One saddle was found on the path.", "values": [{"quantity": "barrier", "definition": "The energy of the saddle less that of the path's start.", "eV": {"r²SCAN+rVV10": 0.72, "HSE06-D3(BJ)": 0.76, "rev-vdW-DF2": 0.71, "RPBE": 0.76, "ωB97M-V": 0.87}, "agreement": "The slab's 4 methods with dispersion span 0.16 eV, or 22% of r²SCAN+rVV10's value.", "zero_point_term_to_add_eV": {"r²SCAN+rVV10": 0.0}}, {"quantity": "saddle's energy from the gas", "definition": "The energy of the saddle less that of the reactants apart. It's negative where the saddle lies below the gas's level.", "eV": {"r²SCAN+rVV10": 0.49, "HSE06-D3(BJ)": 0.51, "rev-vdW-DF2": 0.53, "RPBE": 0.72, "ωB97M-V": 0.66}, "agreement": "The slab's 4 methods with dispersion agree on the sign, and span 0.17 eV, or 35% of r²SCAN+rVV10's value. RPBE, without dispersion, has the same sign as r²SCAN+rVV10.", "zero_point_term_to_add_eV": {"r²SCAN+rVV10": 0.11}}, {"quantity": "reverse barrier", "definition": "The energy of the saddle less that of the path's end.", "eV": {"r²SCAN+rVV10": 0.98, "HSE06-D3(BJ)": 1.08, "rev-vdW-DF2": 0.96, "RPBE": 1.04, "ωB97M-V": 1.17}, "agreement": "The slab's 4 methods with dispersion span 0.21 eV, or 21% of r²SCAN+rVV10's value.", "zero_point_term_to_add_eV": {"r²SCAN+rVV10": -0.11}}, {"quantity": "adsorption energy", "definition": "The energy of the path's start less that of the reactants apart. It's negative where the gas binds, before it reacts. Only places near the reacting sites were searched.", "eV": {"r²SCAN+rVV10": -0.23, "HSE06-D3(BJ)": -0.25, "rev-vdW-DF2": -0.17, "RPBE": -0.04, "ωB97M-V": -0.21}, "agreement": "The slab's 4 methods with dispersion agree on the sign, and span 0.08 eV, or 35% of r²SCAN+rVV10's value. RPBE, without dispersion, has the same sign as r²SCAN+rVV10.", "zero_point_term_to_add_eV": {"r²SCAN+rVV10": 0.11}}, {"quantity": "reaction energy", "definition": "The energy of the path's end less that of the reactants apart. It's negative where the step releases energy. The product is the minimum in which this path ends, and may not be the lowest.", "eV": {"r²SCAN+rVV10": -0.49, "HSE06-D3(BJ)": -0.57, "rev-vdW-DF2": -0.42, "RPBE": -0.31, "ωB97M-V": -0.5}, "agreement": "The slab's 4 methods with dispersion agree on the sign, and span 0.15 eV, or 31% of r²SCAN+rVV10's value. RPBE, without dispersion, has the same sign as r²SCAN+rVV10.", "zero_point_term_to_add_eV": {"r²SCAN+rVV10": 0.22}}], "rate_constants": {"about": "log₁₀ of rates in s⁻¹ over one saddle at one site, by harmonic transition-state theory. Each takes its method's energies, and r²SCAN+rVV10's quantum vibrations of the atoms that the zero-point terms cover, with those under 50 cm⁻¹ raised to that. The spread is that of the methods with dispersion. It isn't the whole error, since tunnelling, other paths, anharmonic motion and the other atoms' entropy are left out. None is given where a barrier is too low for the theory, or from a molecule that the method binds by under 3kT. They haven't been checked against measurements, and aren't rates of growth or etching.", "tables": [{"of": "From the gas over the saddle. It's for a free site and an ideal gas at 1 Torr, and holds while adsorbed molecules mostly desorb again. None is given where they would mostly fill the site.", "rates": [{"celsius": 100, "log10_per_second": {"r²SCAN+rVV10": -3.7, "HSE06-D3(BJ)": -3.9, "rev-vdW-DF2": -4.3, "RPBE": -6.8, "ωB97M-V": -6.0}, "spread_in_decades": 2.3}, {"celsius": 200, "log10_per_second": {"r²SCAN+rVV10": -2.2, "HSE06-D3(BJ)": -2.4, "rev-vdW-DF2": -2.6, "RPBE": -4.6, "ωB97M-V": -4.0}, "spread_in_decades": 1.8}, {"celsius": 300, "log10_per_second": {"r²SCAN+rVV10": -1.2, "HSE06-D3(BJ)": -1.3, "rev-vdW-DF2": -1.6, "RPBE": -3.2, "ωB97M-V": -2.7}, "spread_in_decades": 1.5}, {"celsius": 400, "log10_per_second": {"r²SCAN+rVV10": -0.5, "HSE06-D3(BJ)": -0.6, "rev-vdW-DF2": -0.8, "RPBE": -2.2, "ωB97M-V": -1.8}, "spread_in_decades": 1.3}]}, {"of": "From the path's start over the saddle. The molecule can desorb instead, so this doesn't rank gases by how readily they react.", "rates": [{"celsius": 100, "log10_per_second": {"r²SCAN+rVV10": 2.3, "HSE06-D3(BJ)": 1.8, "rev-vdW-DF2": null, "RPBE": null, "ωB97M-V": 0.2}}, {"celsius": 200, "log10_per_second": {"r²SCAN+rVV10": null, "HSE06-D3(BJ)": 3.9, "rev-vdW-DF2": null, "RPBE": null, "ωB97M-V": null}}]}, {"of": "Backwards from the path's end over the saddle.", "rates": [{"celsius": 100, "log10_per_second": {"r²SCAN+rVV10": 1.1, "HSE06-D3(BJ)": -0.2, "rev-vdW-DF2": 1.3, "RPBE": 0.3, "ωB97M-V": -1.5}, "spread_in_decades": 2.8}, {"celsius": 200, "log10_per_second": {"r²SCAN+rVV10": 3.6, "HSE06-D3(BJ)": 2.5, "rev-vdW-DF2": 3.8, "RPBE": 2.9, "ωB97M-V": 1.6}, "spread_in_decades": 2.2}, {"celsius": 300, "log10_per_second": {"r²SCAN+rVV10": 5.2, "HSE06-D3(BJ)": 4.4, "rev-vdW-DF2": 5.4, "RPBE": 4.7, "ωB97M-V": 3.6}, "spread_in_decades": 1.8}, {"celsius": 400, "log10_per_second": {"r²SCAN+rVV10": 6.4, "HSE06-D3(BJ)": 5.6, "rev-vdW-DF2": 6.5, "RPBE": 5.9, "ωB97M-V": 5.0}, "spread_in_decades": 1.5}]}]}, "notes": ["A separate search over sites and conformers found no product of this equation alone that lies more than 0.05 eV below this path's."], "states": {"about": "All of these are r²SCAN+rVV10's, unless a key names another method. An atom's number is its place in the cell, and a bonded neighbour is any atom within about 1.3 times the sum of the covalent radii, which at a saddle can be a mere contact. Energies count from the surface before the step, with any arriving gas far away. An imaginary wavenumber is from DFT's curvature along a direction that the optimiser's model gave, so its size is a lower limit. Stiff vibrations are the harmonic ones above 1300 cm⁻¹, of the atoms around the reacting bonds alone. A slab's gap and edges are those of the whole thin slab at its k-points, surface states and underside included, so they aren't the material's own. Where a molecule has no bound empty level, its LUMO is a state of its box. The dipole is the whole cell's, and is positive where its positive end is on top.", "in_order": [{"state": "the surface before the step", "is": "a minimum", "lengths_Å": {"O125–Al138": 1.69}, "bonded_neighbours_Å": {"O125": "Al138 1.69, Al111 1.80, Al104 1.89", "Al138": "O129 1.69, O125 1.69, O117 1.69"}, "bader_charges_e": {"O125": -1.71, "Al138": 2.55}, "gap_eV": {"r²SCAN+rVV10": 5.37, "HSE06-D3(BJ)": 6.18}, "band_edges_from_the_vacuum_eV": {"r²SCAN+rVV10": {"highest_filled": -6.65, "lowest_empty": -1.28}, "HSE06-D3(BJ)": {"highest_filled": -7.37, "lowest_empty": -1.19}}, "dipole_e_Å": 0.01}, {"state": "the arriving gas", "is": "a molecule of H₂", "lengths_Å": {"H142–H141": 0.74}, "stiff_vibrations_per_cm": [4432], "bonded_neighbours_Å": {"H141": "H142 0.74", "H142": "H141 0.74"}, "bader_charges_e": {"H141": 0.0, "H142": 0.0}, "homo_lumo_gap_eV": {"r²SCAN+rVV10": 10.91, "HSE06-D3(BJ)": 11.49}}, {"state": "the path's start", "is": "a minimum", "energy_eV": -0.23, "lengths_Å": {"H142–O125": 2.57, "H141–Al138": 2.13, "H142–H141": 0.75, "O125–Al138": 1.69}, "stiff_vibrations_per_cm": [4238], "bonded_neighbours_Å": {"O125": "Al138 1.69, Al111 1.80, Al104 1.89", "Al138": "O117 1.69, O129 1.69, O125 1.69", "H141": "H142 0.75", "H142": "H141 0.75"}, "bader_charges_e": {"O125": -1.71, "Al138": 2.56, "H141": -0.01, "H142": 0.01, "sum over the atoms from the gas": 0.0}, "gap_eV": {"r²SCAN+rVV10": 5.4, "HSE06-D3(BJ)": 6.21}, "dipole_e_Å": 0.16}, {"state": "the saddle", "is": "a saddle", "energy_eV": 0.49, "lengths_Å": {"H142–O125": 1.28, "H141–Al138": 1.75, "H142–H141": 1.04, "O125–Al138": 1.79}, "angles_deg": {"H141–H142–O125": 143, "Al138–O125–H142": 67, "H142–H141–Al138": 73, "O125–Al138–H141": 77}, "imaginary_wavenumber_per_cm": 1187, "stiff_vibrations_per_cm": [1741, 1919], "bonded_neighbours_Å": {"O125": "Al138 1.79, Al111 1.83, Al104 1.93", "Al138": "O129 1.70, O117 1.70, O125 1.79, H141 1.75, H142 1.75", "H141": "Al138 1.75", "H142": "Al138 1.75"}, "bader_charges_e": {"O125": -1.58, "Al138": 2.55, "H141": -0.54, "H142": 0.4, "sum over the atoms from the gas": -0.14}, "gap_eV": {"r²SCAN+rVV10": 5.4, "HSE06-D3(BJ)": 6.22}, "dipole_e_Å": -0.03}, {"state": "the path's end", "is": "a minimum", "energy_eV": -0.49, "lengths_Å": {"H142–O125": 0.97, "H141–Al138": 1.58, "H142–H141": 2.65, "O125–Al138": 1.9}, "stiff_vibrations_per_cm": [1917, 3702], "bonded_neighbours_Å": {"O125": "H142 0.97, Al111 1.89, Al138 1.90, Al104 2.07", "Al138": "H141 1.58, O129 1.74, O117 1.74, O125 1.90", "H141": "Al138 1.58", "H142": "O125 0.97"}, "bader_charges_e": {"O125": -1.52, "Al138": 2.51, "H141": -0.77, "H142": 0.62, "sum over the atoms from the gas": -0.15}, "gap_eV": {"r²SCAN+rVV10": 5.06, "HSE06-D3(BJ)": 5.82}, "dipole_e_Å": -0.34}]}, "structures": {"about": "Positions in Å of the reacting groups and the atoms that hold them, with the vacuum along +z. The slab is periodic in its plane, so two bonded atoms may be printed a cell apart. The minima and saddles are r²SCAN+rVV10's.", "the path's start": "Al104 10.78 2.07 11.47; Al111 8.09 1.55 11.75; O117 11.45 -1.11 12.62; O125 9.61 1.13 12.62; O129 8.59 -1.58 12.62; Al138 9.88 -0.52 12.88; H141 9.94 -0.74 14.99; H142 9.82 -0.01 14.91", "the saddle": "Al104 10.80 2.08 11.44; Al111 8.07 1.55 11.73; O117 11.43 -1.11 12.61; O125 9.61 1.11 12.62; O129 8.60 -1.59 12.62; Al138 9.89 -0.59 13.09; H141 9.83 0.25 14.63; H142 9.71 0.96 13.88", "the path's end": "Al104 10.83 2.08 11.37; Al111 8.05 1.53 11.74; O117 11.39 -1.10 12.57; O125 9.61 1.08 12.71; O129 8.61 -1.56 12.59; Al138 9.89 -0.69 13.36; H141 9.89 -0.51 14.94; H142 9.75 1.68 13.45"}, "run_times": ["search for the step's paths with the learned potential PET-MAD and D3(BJ) (142 atoms): 1,858 s on 16 vCPUs (AMD EPYC).", "first guesses at the step's saddles with the learned potential PET-MAD and D3(BJ) (142 atoms): 328 s on 16 vCPUs (AMD EPYC).", "searches for saddles and their ends with a learned potential, and not DFT, 3 runs (142 atoms): 4 to 95 s each on one shared H100.", "turning groups about their bonds, with no energies: 2 s on 4 vCPUs (Intel Xeon).", "relaxations with a learned potential, and not DFT, 2 runs (142 atoms): 25 to 48 s each on one shared H100.", "checks of the proposed structures with the learned potential PET-MAD and D3(BJ), 2 runs (142 atoms): 29 to 127 s each on 8 vCPUs (AMD EPYC).", "r²SCAN+rVV10 relaxation in our DFT code, with the learned potential PET-MAD choosing the steps, 6 runs (140 to 142 atoms): 41 to 173 s each on 16 vCPUs (AMD EPYC, Intel Xeon).", "r²SCAN+rVV10 single point in our DFT code, with a search for lower electronic states, 9 runs (140 to 142 atoms): 48 to 80 s each on 16 vCPUs (AMD EPYC, Intel Xeon).", "r²SCAN+rVV10 relaxation of a molecule in our DFT code, with the learned potential PET-MAD choosing the steps (2 atoms): 12 s on 8 vCPUs (AMD EPYC).", "r²SCAN+rVV10 single point of a molecule in our DFT code, with a search for lower electronic states (2 atoms): 14 s on 8 vCPUs (AMD EPYC).", "r²SCAN+rVV10 search for saddles and their ends in our DFT code, with the learned potential PET-MAD choosing the steps (142 atoms): 1,184 s on 16 vCPUs (Intel Xeon).", "search for the lowest product with the learned potential PET-MAD and D3(BJ) (142 atoms): 569 s on 16 vCPUs (AMD EPYC).", "rev-vdW-DF2 single point of a molecule in our DFT code, with a search for lower electronic states (2 atoms): 13 s on 8 vCPUs (AMD EPYC).", "RPBE single point of a molecule in our DFT code, with a search for lower electronic states (2 atoms): 9 s on 8 vCPUs (AMD EPYC).", "HSE06-D3(BJ) single point of a molecule in our DFT code, with a search for lower electronic states (2 atoms): 14 s on 8 vCPUs (AMD EPYC).", "ωB97M-V single point of a molecule in our DFT code, with a search for lower electronic states (2 atoms): 34 s on 8 vCPUs (AMD EPYC).", "rev-vdW-DF2 single point in our DFT code, with a search for lower electronic states (140 atoms): 50 s on 16 vCPUs (AMD EPYC).", "RPBE single point in our DFT code, with a search for lower electronic states (140 atoms): 35 s on 16 vCPUs (AMD EPYC).", "HSE06-D3(BJ) single point in our DFT code, with a search for lower electronic states (140 atoms): 11 s on one H200.", "ωB97M-V single point in our DFT code, with a search for lower electronic states (140 atoms): 18 s on one H200.", "rev-vdW-DF2 single points on 3 structures in our DFT code, with a search for lower electronic states (142 atoms): 110 s on 16 vCPUs (AMD EPYC).", "RPBE single points on 3 structures in our DFT code, with a search for lower electronic states (142 atoms): 74 s on 16 vCPUs (AMD EPYC).", "HSE06-D3(BJ) single points on 3 structures in our DFT code, with a search for lower electronic states (142 atoms): 40 s on one H100.", "ωB97M-V single points on 3 structures in our DFT code, with a search for lower electronic states (142 atoms): 75 s on one H100.", "r²SCAN+rVV10 force constants by finite differences in our DFT code, 4 runs (140 to 142 atoms): 309 to 910 s each on 16 vCPUs (AMD EPYC, Intel Xeon, Intel Xeon 6975P-C).", "r²SCAN+rVV10 force constants by finite differences in our DFT code (2 atoms): 28 s on 8 vCPUs (AMD EPYC)."]}